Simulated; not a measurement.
{"formula": "NaTcO4", "space_group": "I4_1/a", "property": "effective masses", "method": {"name": "r²SCAN without spin–orbit coupling or phonons, as the bare bands' conductivity masses, averaged over each edge's carriers at 300 K", "program": "The DFT code and BoltzTraP2 26.3.1", "known_error": "We have no test on bands as narrow as its holes', whose masses depend strongly on the functional, and whose real carriers often hop as small polarons, while in our tests the electrons' masses of 12 semiconductors were 8% off HSE06's."}, "notes": ["A carrier's mass is the harmonic mean over directions.", "The distance to the next band is the least at one k-point, among the states within 0.1 eV of the edge.", "The remaining notes are on the crystal's structure and ground state.", "The gap in r²SCAN is typically 20 to 30% too narrow, by our tests."], "caution": "The crystal's structure or ground state is in some doubt; see the notes after the results.", "values": {"electron_mass_mₑ": 2.9, "electron_masses_by_direction_mₑ": {"in the ab plane": 2.3, "along c": 5.2}, "electron_density_of_states_mass_mₑ": 3.0, "effective_density_of_conduction_states_at_300_K_per_cm3": 1.3e+20, "conduction_bottom_at": "Γ", "distance_to_the_next_conduction_band_eV": 0.24, "hole_mass_mₑ": 4.3, "hole_masses_by_direction_mₑ": {"in the ab plane": 3.8, "along c": 6.2}, "hole_density_of_states_mass_mₑ": 7.8, "effective_density_of_valence_states_at_300_K_per_cm3": 5.5e+20, "valence_top_at": "Γ", "distance_to_the_next_valence_band_eV": 0.0}, "structure": {"origin_choice": 2, "cell": {"a": 5.305, "c": 11.659}, "sites": [["Na", "4a", 0, 0.25, 0.125], ["Tc", "4b", 0, 0.25, 0.625], ["O", "16f", 0.133, 0.0177, 0.7078]], "relaxed_in": "r²SCAN", "starting_structure": "a calculated one from the Open Quantum Materials Database"}, "ground_state": {"method": "r²SCAN", "program": "dft", "energy_above_hull_meV_per_atom": 0, "magnetic_order": "none"}, "notes_on_the_results": {"notes": ["Two bands meet at the valence top.", "The remaining notes are on the crystal's structure and ground state.", "Learned potentials relaxed some other structures of this formula and put them higher, and DFT didn't calculate them, so one may still be lower."]}, "run_times": {"this_property": ["r²SCAN single point with band energies (12 atoms, 75 k-points, bands at 67 k-points): 14 s on 4 vCPUs (AMD EPYC).", "r²SCAN single point with band energies, 4 runs (12 atoms, 75 k-points): from 8 s (bands at 242 k-points) to 12 s (bands at 320 k-points) on 16 vCPUs (AMD EPYC), summing to 41 s.", "BoltzTraP2, band interpolation and Boltzmann transport (12 atoms, 8 bands, 566 irreducible k-points): 9 s on 4 vCPUs (Intel Xeon).", "Together these used 12 vCPU-minutes."]}}